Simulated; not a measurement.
{"formula": "Ti5Mo4In", "space_group": "P4/mmm", "property": "relaxed structure and formation energy", "method": {"name": "r²SCAN", "program": "dft", "known_error": "On alloys and other crystals with few anions or none in our tests, it missed measured formation enthalpies by 0.05 eV per atom and volumes by 1.5% on average. Its competing phases and elements may have used any of our builds. Put on one zero, their energies agreed within 0.13 meV per atom in nine of ten, but about one magnetic run in fifty ended in another state."}, "notes": ["A learned potential took the relaxation's first steps, and DFT finished it. No distortion of lower symmetry was looked for, except any that an order of spins or orbitals brings, so the crystal may be unstable against one.", "The hull is built from a list of measured and predicted phases of these elements, in the same method. Most of those were relaxed by a learned potential and then loosely by DFT, which in a few left the potential's cell as it was.", "In our tests the cohesive energies of 22 transition metals missed by 0.4 eV per atom on average, and a compound carries its elements' errors in proportion.", "The states at the Fermi level are averaged over about 0.1 eV.", "A label such as Ti1 counts that element's sites, in the structure's order.", "The formation energy is relative to ω-Ti (lower in r²SCAN than its usual form), bcc Mo and tetragonal In.", "Our list of phases has no other structure of this formula, so none was compared."], "values": {"formation_energy_eV_per_atom": -0.11, "energy_above_hull_meV_per_atom": 79, "cohesive_energy_eV_per_atom": 4.94, "band_gap_eV": 0.0, "states_at_fermi_level_per_eV_per_atom": 1.26, "unenhanced_sommerfeld_coefficient_mJ_per_K2_per_mol_of_atoms": 2.97, "density_g_per_cm3": 7.46, "volume_Å3_per_atom": 16.43, "magnetic_order": "none", "dimensions_of_bonding": 3, "is_polar": false, "nearest_neighbours_Å": {"Ti–Mo": 2.65, "Ti–In": 2.96}, "neighbours": {"Ti1": "8 Mo at 2.74 Å and 6 Ti (2 at 3.09 and 4 at 3.22 Å)", "Ti2": "8 Mo at 2.77 Å and 6 Ti (1 at 2.93, 1 at 3.09 and 4 at 3.22 Å)", "Ti3": "4 Mo at 2.65 Å, 5 Ti (1 at 2.93 and 4 at 3.22 Å) and 4 In at 2.96 Å", "Mo1": "8 Ti (4 at 2.74 and 4 at 2.77 Å) and 6 Mo (1 at 3.04, 1 at 3.14 and 4 at 3.22 Å)", "Mo2": "8 Ti (4 at 2.65 and 4 at 2.77 Å), 5 Mo (1 at 3.14 and 4 at 3.22 Å) and 1 In at 3.25 Å", "In": "8 Ti at 2.96 Å, 4 In at 3.22 Å and 2 Mo at 3.25 Å"}, "lowest_mixture_of_other_formulas": [{"formula": "Ti2MoIn", "space_group": "P4/mmm", "share_of_atoms": 0.4, "formation_energy_eV_per_atom": -0.294, "structure_is_from": "OQMD"}, {"formula": "Ti3Mo2", "space_group": "R-3m", "share_of_atoms": 0.375, "formation_energy_eV_per_atom": -0.101, "structure_is_by_analogy": true}, {"formula": "TiMo2", "space_group": "I4/mmm", "share_of_atoms": 0.225, "formation_energy_eV_per_atom": -0.147, "structure_is_from": "OQMD"}], "energy_above_that_mixture_meV_per_atom": 79}, "structure": {"cell": {"a": 3.223, "c": 15.822}, "sites": [["Ti", "1a", 0, 0, 0], ["Ti", "2g", 0, 0, 0.1954], ["Ti", "2g", 0, 0, 0.3802], ["Mo", "2h", 0.5, 0.5, 0.0961], ["Mo", "2h", 0.5, 0.5, 0.2946], ["In", "1d", 0.5, 0.5, 0.5]], "relaxed_in": "r²SCAN", "before_relaxation": {"source": "a calculated one from the Alexandria database", "space_group": "P4/mmm", "cell": {"a": 3.233, "c": 15.868}, "sites": [["Ti", "1a", 0, 0, 0], ["Ti", "2g", 0, 0, 0.1946], ["Ti", "2g", 0, 0, 0.3796], ["Mo", "2h", 0.5, 0.5, 0.0962], ["Mo", "2h", 0.5, 0.5, 0.2936], ["In", "1d", 0.5, 0.5, 0.5]]}}, "notes_on_the_results": {"notes": ["No lower state came from starting with parallel or opposed spins."]}, "run_times": {"relaxation_and_ground_state": ["The learned potential PET-MAD, first guess at the structure, which DFT may not use (10 atoms): 13 s on 4 vCPUs (AMD EPYC).", "r²SCAN single point, 16 runs (10 atoms): from 11 s (50 k-points, spin-polarised) to 28 s (256 k-points, spin-polarised, light settings) on 4 vCPUs (AMD EPYC), summing to 5.2 min.", "r²SCAN single point, 4 runs (20 atoms, 128 k-points, spin-polarised, light settings): 12 to 17 s each on 16 vCPUs (AMD EPYC), summing to 57 s.", "r²SCAN relaxation, 2 runs (10 atoms): 9 s (256 k-points, 5 steps) and 11 s (512 k-points, 4 steps) on 16 vCPUs (AMD EPYC).", "r²SCAN single point with band energies (10 atoms, 288 k-points, bands at 145 k-points): 10 s on 16 vCPUs (AMD EPYC).", "Together these used 45 vCPU-minutes."]}}